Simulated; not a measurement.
{"material": "A free film of rutile (P4₂/mnm) GeO2 with (001) faces, 16 layers of cations thick, at its crystal's own lattice, bare", "series": ["A free film of a compound in the phase rutile (P4₂/mnm) with (001) faces, 16 layers of cations thick, at its crystal's own lattice, bare. What changes is the compound.", "A free film of rutile (P4₂/mnm) GeO2 with (001) faces, at its crystal's own lattice, bare. What changes is the thickness."], "method": "Plane-wave PAW DFT in VASP 6.6.1, with static nuclei and a 600 eV cutoff, on a neutral periodic film of Ge16O32 with 14 Å of vacuum and a dipole correction. It was cut from the crystal's r²SCAN+rVV10 structure (indexed on a cell of 4.404, 4.404 and 2.875 Å at 90.0°, 90.0° and 90.0°), with a face of 4.404 × 4.404 Å at 90.0°. Energies are on a 2×4 k-mesh that is shifted off Γ. Levels are on a 4×4 one with Γ, which can miss a band's edge, and so are HSE06's energies, as differences from r²SCAN+rVV10's. One-shot HSE06 is HSE06's energy and levels on r²SCAN+rVV10's orbitals, without self-consistency. There is no vibrational energy, substrate or electrode. The learned potential PET-MAD, with an electrostatic term of ours, relaxed 155 arrangements of a face on 1 cut between the layers of cations, with the inside held, and then 10 whole films. With its steps, r²SCAN+rVV10 relaxed 1 structure. No larger cell was searched, and no other phase unless the film fell into it. Every atom was free, with no symmetry. The other functionals' values are single points on that structure and on its crystal's. By our own marks, a film keeps its phase if at most a twentieth of its middle layers' bonds break, as few are new, and as vectors they lie within 0.35 Å of the crystal's on average. A bond that moves by over 1.2 Å counts as broken.", "known_errors": ["r²SCAN+rVV10's bare surface energies, as means over Wulff shapes, against 17 measured on oxides, nearly all by calorimetry on powders: 28% off on average (our mark is 25%), and 7 are too large in size; the changes between them are 79% off (mark 50%), and 37 of 49 go the right way. This missed our marks. The measurements disagree too: monoclinic ZrO2 has 3.45 J/m² by its heat of solution (Radha et al., 2009), and 1.93 by that of adsorbing water (Drazin and Castro, 2015).", "r²SCAN+rVV10's shifts of the outer atoms, against 18 from diffraction on TiO2, Al2O3, MgO and ZnO: 64% off on average (our mark is 40%), and 12 are too large in size; 16 of 18 have the right sign. This missed our marks.", "The crystals' ionisation energies in HSE06, one-shot or self-consistent, against 9 from photoemission on oxides and GaN: 7% off on average (our mark is 10%), and 3 are too large in size; the changes between them are 71% off (mark 50%), and 24 of 27 go the right way. This missed our marks.", "A search with twice the effort, from another seed, found a lower form, by over 0.02 J/m², in 0 of 40 bare films that keep their phase. The largest gain was 0.00 J/m², or 0% of their mean surface energy.", "The records give the forms so found, but a film with no such start may have missed as much.", "In PBEsol, Quantum ESPRESSO's energies for each area differ from VASP's by 1.1% on average, in 82 of our bare films.", "On average over the 15 of our bare GeO2 films that had both, one-shot HSE06 differs from self-consistent HSE06 by 0.5% in the energy for each area, +0.01 eV (+0.1%) in the ionisation energy and -0.02 eV (-0.6%) in the gap."], "thickness_at_the_crystal's_density_nm": 2.3, "r²SCAN+rVV10_phase": "Of the 48 bonds that its middle has as cut, it has broken 0, and it has made 0 new. As vectors they lie 0.01 Å from the crystal's. The coordination there is 6.0. So it keeps its phase.", "energies": {"about": "The film's energy over that of its crystal, for the area of its two faces, so it's their mean.", "surface_energy_J_per_m2": {"r²SCAN+rVV10": 2.569, "r²SCAN": 2.307, "PBEsol": 2.159, "LDA": 2.509, "one-shot HSE06": 2.187, "spread_as_percent_of_the_main_value": 16}, "the_compound's_usual_phase": "rutile (P4₂/mnm)", "the_film's_energy_over_that_phase's_crystal_meV_per_cation": {"r²SCAN+rVV10": 388.7, "r²SCAN": 349.1, "PBEsol": 326.8, "LDA": 379.6, "one-shot HSE06": 330.9}}, "r²SCAN+rVV10_stress": {"about": "The film's stress beyond its crystal's, as the mean of its two faces. It's positive where a face would shrink, and x is along the cell's first axis.", "surface_stress_N_per_m": {"xx": 4.42, "yy": 4.44, "xy": 0.0}}, "levels_eV": {"the_top's_vacuum_over_the_bottom's": {"r²SCAN+rVV10": 0.0, "r²SCAN": 0.0, "PBEsol": 0.0, "LDA": 0.0}, "about_the_edges": "Against the vacuum beside each face. The film's own edges are its last filled and first empty levels, wherever in the film they lie. The crystal's edges are those of the bulk, placed by the mean potential at the middle layers' cations, so they leave out surface states and confinement.", "the_film's_own_edges": {"r²SCAN+rVV10": {"top": {"ionisation_energy": 7.16, "electron_affinity": 5.74}, "bottom": {"ionisation_energy": 7.16, "electron_affinity": 5.74}, "gap": 1.41}, "one-shot HSE06": {"top": {"ionisation_energy": 8.06, "electron_affinity": 5.41}, "bottom": {"ionisation_energy": 8.06, "electron_affinity": 5.41}, "gap": 2.64}}, "the_crystal's_edges": {"r²SCAN+rVV10": {"top": {"ionisation_energy": 7.12, "electron_affinity": 4.66}, "bottom": {"ionisation_energy": 7.12, "electron_affinity": 4.66}, "gap": 2.46}, "one-shot HSE06": {"top": {"ionisation_energy": 8.02, "electron_affinity": 4.34}, "bottom": {"ionisation_energy": 8.02, "electron_affinity": 4.34}, "gap": 3.68}}}, "r²SCAN+rVV10_structure": {"about": "Coordinations are Hoppe's effective ones, with their weighted bond lengths. An anion's charge is Bader's, with its hydrogens'. A face's anions are those down to 1.2 Å under its outer layer of cations.", "space_group_within_0.05_A": "P-42_1m", "its_cut_leaves_two_like_faces": true, "the_crystal": {"coordination": 6.0, "bond_A": 1.887, "bader_charge_e": 2.59, "anions": ["4 O on 3 cations at 1.89 Å, -1.30 e"]}, "layers_of_cations_from_the_top": {"coordination": [4.0, 5.8, 5.9, 6.0, 6.0, 6.0, 6.0, 6.0, 6.0, 6.0, 6.0, 6.0, 6.0, 5.9, 5.8, 4.0], "bond_A": [1.792, 1.933, 1.887, 1.894, 1.885, 1.889, 1.886, 1.887, 1.887, 1.886, 1.889, 1.885, 1.894, 1.887, 1.933, 1.792], "bader_charge_e": [2.38, 2.53, 2.58, 2.58, 2.59, 2.59, 2.59, 2.59, 2.59, 2.59, 2.59, 2.59, 2.58, 2.58, 2.53, 2.38]}, "spacings_between_them_A": [1.059, 1.683, 1.32, 1.508, 1.4, 1.46, 1.422, 1.45, 1.422, 1.461, 1.4, 1.508, 1.319, 1.683, 1.058], "their_changes_from_the_crystal's_percent": [-26.3, 17.1, -8.2, 4.9, -2.6, 1.6, -1.1, 0.9, -1.1, 1.6, -2.6, 4.9, -8.2, 17.1, -26.4], "each_face's_anions_and_any_foreign_ones_inside": {"top": ["2 O on 2 cations at 1.88 Å, -1.17 e"], "bottom": ["2 O on 2 cations at 1.88 Å, -1.17 e"]}, "cell_A": [[4.404, 0.0, 0.0], [0.0, 4.404, 0.0], [0.0, 0.0, 35.9]], "fractional_positions": {"O": "0.7803 0.2228 0.8047; 0.2185 0.7845 0.8047; 0.2971 0.3013 0.7589; 0.7016 0.7060 0.7589; 0.1948 0.8079 0.7213; 0.8041 0.1988 0.7213; 0.3043 0.3079 0.6796; 0.6945 0.6983 0.6796; 0.1935 0.8086 0.6405; 0.8052 0.1970 0.6405; 0.3048 0.3080 0.5999; 0.6938 0.6970 0.5999; 0.1936 0.8078 0.5602; 0.8051 0.1964 0.5602; 0.3049 0.3075 0.5199; 0.6936 0.6962 0.5199; 0.1936 0.8071 0.4801; 0.8049 0.1958 0.4801; 0.3049 0.3070 0.4398; 0.6934 0.6956 0.4398; 0.1936 0.8065 0.4001; 0.8047 0.1954 0.4001; 0.3049 0.3065 0.3595; 0.6933 0.6949 0.3595; 0.1943 0.8053 0.3204; 0.8040 0.1956 0.3204; 0.3037 0.3048 0.2787; 0.6945 0.6957 0.2787; 0.2014 0.7978 0.2411; 0.7968 0.2024 0.2411; 0.2798 0.2810 0.1953; 0.7181 0.7193 0.1953", "Ge": "0.4994 0.5037 0.7946; 0.9994 0.0035 0.7651; 0.4995 0.5033 0.7182; 0.9995 0.0031 0.6815; 0.4994 0.5027 0.6395; 0.9994 0.0024 0.6005; 0.4994 0.5020 0.5598; 0.9994 0.0017 0.5202; 0.4993 0.5014 0.4798; 0.9993 0.0011 0.4402; 0.4992 0.5010 0.3995; 0.9992 0.0007 0.3605; 0.4991 0.5003 0.3185; 0.9991 0.0002 0.2818; 0.4990 0.4999 0.2349; 0.9991 0.9999 0.2054"}}, "run_times": ["a crystal's r²SCAN+rVV10 relaxation in VASP, with steps from PET-MAD (6 atoms): 347 s on 16 vCPUs (AMD EPYC).", "a search of the faces with the learned potential PET-MAD, 2 runs (48 atoms): 80 to 126 s each on 16 vCPUs (AMD EPYC, Intel Xeon).", "a film's r²SCAN+rVV10 relaxation in VASP, with steps from PET-MAD (48 atoms): 2,325 s on 16 vCPUs (AMD EPYC).", "a film's single points in VASP, in r²SCAN+rVV10, r²SCAN, PBEsol and the LDA, with Bader's charges by critic2 (48 atoms): 1,249 s on 16 vCPUs (Intel Xeon).", "a film's one-shot HSE06 single point in VASP, after one in r²SCAN+rVV10 (48 atoms): 1,673 s on 16 vCPUs (Intel Xeon).", "a crystal's single points in VASP, in r²SCAN+rVV10, r²SCAN, PBEsol and the LDA, with Bader's charges by critic2 (6 atoms): 159 s on 8 vCPUs (AMD EPYC).", "a crystal's one-shot HSE06 single point in VASP, after one in r²SCAN+rVV10 (6 atoms): 295 s on 8 vCPUs (AMD EPYC).", "a crystal's single points in VASP, in r²SCAN+rVV10, r²SCAN, PBEsol and the LDA, with Bader's charges by critic2 (6 atoms): 267 s on 16 vCPUs (AMD EPYC).", "a crystal's one-shot HSE06 single point in VASP, after one in r²SCAN+rVV10 (6 atoms): 287 s on 16 vCPUs (Intel Xeon)."]}